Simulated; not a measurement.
{"formula": "MgCdSe2", "space_group": "P3m1", "property": "point defect", "of": {"defect": "Cd on Se's site", "site": ["Se", "1a", 0, 0, 0.6285]}, "method": {"name": "DD-RSH-CAM supercell at one k-point, with the atoms held where r²SCAN+rVV10 left them after a search in PBEsol, and corrected for its size", "program": "VASP 6.6.1, with our DFT code for the band gap and the permittivities, and pydefect 0.10.1 for the correction"}, "notes": ["Charges from +2 to −4 were calculated, in a supercell of 48 atoms whose images lie 11.0 Å apart. There, at one mean-value k-point, away from Γ, VASP relaxed 21 defect structures with PBEsol, and then, with r²SCAN+rVV10, the best at each charge that the defect held. A relaxation stops, often at its first step in the second functional, once it is predicted to gain under 4 meV more in the first or 8 meV in the second, and that gain is counted. One that runs out of steps may have up to 50 meV left. The size correction (after Kumagai and Oba) uses a static permittivity of 7.8 to 8.2 by axis. Of two sites it is on the one that is lowest at a charge of −4, by 1.25 eV in PBEsol. Its other charges were started only there, and on another site its levels may differ.", "Only the nearest neighbours are listed, so longer bonds may be left out.", "The remaining notes are on the crystal's structure and ground state.", "The gap in r²SCAN+rVV10 is typically 20 to 30% too narrow, by our tests."], "caution": "Some of these results are doubtful; see the notes after them.", "values": {"host_band_gap_eV": 3.09, "stable_charges": [2, 1, 0], "transition_levels": [{"charges": "+2/+1", "above_valence_band_eV": 2.28, "below_conduction_band_eV": 0.81}, {"charges": "+1/0", "above_valence_band_eV": 2.37, "below_conduction_band_eV": 0.72}]}, "structure": {"cell": {"a": 4.262, "c": 6.922}, "sites": [["Mg", "1a", 0, 0, 0], ["Cd", "1b", "1/3", "2/3", 0.4932], ["Se", "1a", 0, 0, 0.6285], ["Se", "1b", "1/3", "2/3", 0.1111]], "relaxed_in": "r²SCAN+rVV10", "starting_structure": "a calculated one from the Open Quantum Materials Database"}, "ground_state": {"method": "r²SCAN+rVV10", "program": "our DFT code", "energy_above_hull_meV_per_atom": 13, "magnetic_order": "none"}, "notes_on_the_results": {"notes": ["VASP then ran DD-RSH-CAM on five of the defect's structures and on the perfect cell, with the atoms held. Those are the states that were stable in r²SCAN or might become so, and the hybrid hasn't tested any other charge. The valence-band top is the perfect cell's highest level, moved by r²SCAN's step from its k-point to the true top, and the gap of 3.1 eV is DD-RSH-CAM's by our DFT code. DD-RSH-CAM's share of exact exchange falls from 100% at short range to 19% at long range, which is the inverse of the crystal's electronic permittivity, and is half way between at 0.4 Å.", "As the Fermi level rises through the gap, the defect's charge goes from +2 to +1, then 0. (+2/+1) lies 2.28 eV above the valence-band top and 0.81 eV below the conduction-band bottom. (+1/0) lies 2.37 eV above the valence-band top and 0.72 eV below the conduction-band bottom. No negative state was found to be stable in the gap (though the crossing (0/−1) lies only 0.22 eV inside the conduction band).", "Counting from the valence-band top, the study from r²SCAN+rVV10's energies, in HSE06's gap of 2.4 eV, has (+2/+1) at 1.56 eV; (+1/0) at 1.72 eV. That puts (+2/+1) 0.80 eV and (+1/0) 0.64 eV below HSE06's conduction-band bottom.", "At a charge of 0, it has 3 Cd at 2.74 to 3.11 Å and 1 Mg at 3.23 Å, where Se had 1 Mg at 2.57 Å and 3 Cd at 2.63 Å, and lies 1.0 Å off the site, and one Mg atom has moved 1.5 Å away from the defect's site. At a charge of +1, with one unpaired electron and 49% of the atoms' spin on three Cd, it has 3 Cd at 2.88 to 3.05 Å, 1 Se at 3.13 Å and 1 Mg at 3.24 Å, where Se had 1 Mg at 2.57 Å and 3 Cd at 2.63 Å, and lies 1.0 Å off the site, and one Mg atom has moved 1.5 Å away from the defect's site. At a charge of +2, it has 2 Cd at 2.93 Å, 1 Mg at 3.23 Å and 2 Se at 3.24 Å, where Se had 1 Mg at 2.57 Å and 3 Cd at 2.63 Å (of which 1 Cd is now 3.86 Å away), and lies 1.0 Å off the site, and one Mg atom has moved 1.5 Å away from the defect's site.", "The charge +1 is stable by only 0.05 eV, which is within this method's error, so it may not be stable at all."], "on_the_method": {"known_error": "This sort of defect wasn't checked systematically, but donors' levels deeper than 0.1 eV were 0.4 eV from measured ones on average, and anion vacancies' 0.2 eV."}}, "run_times": {"this_property": ["Our DFT code, r²SCAN DFPT permittivity and Born charges with their ground state (4 atoms, 196 k-points, further k-points of its own for the field's response): 46 s on 4 vCPUs (AMD EPYC).", "Our DFT code, RPA@r²SCAN dielectric matrix at one q-point with its ground state (4 atoms, 9 k-points, 977 empty bands, 150 eV screening cutoff): 23 s on 16 vCPUs (Intel Xeon).", "Our DFT code, DD-RSH-CAM single point (4 atoms, 108 k-points): 15 s on 16 vCPUs (Intel Xeon).", "Our DFT code, r²SCAN single point, 2 runs (4 atoms): 7 s (108 k-points) and 9 s (450 k-points) on 4 vCPUs (AMD EPYC).", "Our DFT code, r²SCAN single point with band energies, 2 runs (4 atoms, 108 k-points): 6 s (bands at 3 k-points) and 8 s (bands at 69 k-points) on 4 vCPUs (AMD EPYC).", "Our DFT code, HSE06 single point (4 atoms, 108 k-points): 12 s on 16 vCPUs (Intel Xeon).", "Our DFT code, r²SCAN single point with band energies (4 atoms, 240 k-points, bands at 4 k-points): 10 s on 4 vCPUs (Intel Xeon).", "Our DFT code, r²SCAN DFPT Γ-point phonons, permittivity and Born charges with their ground state (4 atoms, 196 k-points, further k-points of its own for the field's response): 58 s on 4 vCPUs (Intel Xeon).", "pydefect, finite-size charge corrections, 27 runs: 2 to 4 s each on 4 vCPUs, summing to 58 s.", "Its runs, timed or not, include those on the perfect crystal, and the semilocal search for the defect's structures."]}}